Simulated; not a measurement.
{"fragment": "Si2H6", "formula": "Si2H6", "covered_by": "CO*, 4 in the cell, or 3.0 a nm²", "face": "Mo₃Si(110)", "about": "Part of a network of reactions for the thermal atomic layer deposition of Mo3Si on itself. The slab was cut from the crystal at rev-vdW-DF2's lattice (a = 4.891 Å), and is 6.7 Å thick, with its lowest 44% of atoms held and Si outermost. In rev-vdW-DF2 it had the lowest surface energy of 15 endings of 5 low-index faces that aren't polar, each in its smallest cell, at chemical potentials midway between those of the film's equilibria with its two neighbouring solids. In rev-vdW-DF2's tests of this slab with Cl, CO and an adatom, a finer k-mesh than the energies' moved an energy of adsorption by up to 0.008 eV (0.5%), a wider cell (where the site was the same) by 0.005 eV (0.3%), and more held layers by 0.05 eV (3.1%), where the percentages are of those energies' mean size.", "method": "Plane-wave PAW DFT in our DFT code. rev-vdW-DF2 made the structures and vibrations, from starts that learned potentials proposed, and r²SCAN+rVV10, optB88-vdW and RPBE are single points on those structures. optB88-vdW is close kin to rev-vdW-DF2, so their agreement shows little. RPBE has no dispersion, so it binds large fragments too weakly, to the slab and to each other. A star marks what is adsorbed. Energies are electronic, with no zero-point energy unless they say so. PET-MAD ran with D3 dispersion. The slab is Mo48Si24, with its lowest 32 atoms held, in a cell of 1.35 nm² by 25 Å, with a dipole correction. Its k-mesh is 2×2 shifted for structures and 3×3 shifted for energies, which are extrapolated from a Gaussian smearing of 0.2 eV. Each energy had a search for lower electronic states. rev-vdW-DF2's also tested for a magnet, and the other methods have spin only where it found one. In a bond or a structure the slab's atoms are marked (s) and the layer's (l), and z is from the slab's highest atom under the layer alone. Atoms count as bonded within 1.22 times the sum of their covalent radii plus 0.1 Å, and hollows of different stacking aren't told apart. Wavenumbers are with the slab held still, so by the reduced mass the stretch of a bond to one of its atoms is too low, by up to about half where that atom is much the lighter. The layer is held still too, so the stretch of a heavy atom's bond to one of its light atoms can be several times too low. The layer's copies are spectators, and whatever the equation names is added to them. Every structure has that same count, which stay whole on the slab but are arranged anew, and its energy is taken against the layer alone, as its own search arranged it, which needn't be the lowest way. What is added can squeeze the spectators into the rest of a small cell, which can cost more than on a wide face at this coverage. Only a metal atom that is added, bare or in a complex, may bond to spectators, and not if one of its ligands is their like. Any other bond to one counts as another species, and so as another step. Whether such a layer would form, or last at a process's temperature, isn't tested here.", "the_layer_alone_in_rev-vdW-DF2": {"copies_by_their_bonds": {"C to 1 Mo": 4}}, "known_errors": ["Against 9 binding energies of H, O and small molecules on Ru, Rh and Ir, derived from measurements, the mean absolute error was 0.33 eV (29% of the mean size) in rev-vdW-DF2, 0.49 (43%) in r²SCAN+rVV10, 0.33 (29%) in optB88-vdW and 0.29 (25%) in RPBE. In rev-vdW-DF2, all of them were too strong. RPBE's error is mostly that of NH₃ and two alkanes, which it binds too weakly or not at all. In rev-vdW-DF2, 7 differences between them of over 0.2 eV (0.61 on average) were 25% off, and 100% had the right sign. So rev-vdW-DF2 missed our pass mark (0.2 eV and 25%, with differences under 50% off and 85% right in sign). Trends between faces are barely tested. No measured case had a halogen, a precursor or a large ligand, or was on Mo or a compound.", "That check is of clean faces. Among spectators only two values were checked, water's binding among O on Ru and CO's barrier to burning among O on Rh (with 0.44 of a layer, against the measured 0.5), and the mean absolute error was 0.18 eV (20% of the mean size) in rev-vdW-DF2, 0.33 (37%) in r²SCAN+rVV10, 0.18 (21%) in optB88-vdW and 0.27 (30%) in RPBE. These are too few for a pass.", "A lower arrangement may exist. A fragment that is no step's reactant has seldom had such a start.", "Of 161 random states and tops on covered faces, a search twice as long from another seed found one lower by over 0.1 eV for 29 (18%), by 1.12 eV at most, and only a higher one for 25. It found one for 1 of the 2 that had none.", "In 14 random cases with no spin in the narrower cells, VASP's r²SCAN+rVV10 gave the saddles' heights over their two ends within 0.008 eV of this program's on average (1.0% of their mean size), and 0.04 eV at worst."], "search": "The learned potential PET-MAD relaxed 56 starts, and then 32 changes to the lowest. The starts brought the free molecule down onto the layer or into a hole in it, or took its poses from the clean face, so a lower form may lie behind a barrier. Some were set aside, as it broke up (1 start). Another learned potential relaxed the lowest again. DFT relaxed 6 of the proposed structures.", "reaction": "Si2H6(g) → Si2H6*", "its_energy_eV": {"clean": {"rev-vdW-DF2": -1.72, "r²SCAN+rVV10": -1.86, "optB88-vdW": -1.53, "RPBE": -0.82}}, "entrance": "PET-MAD pressed the molecule through the layer onto the slab and lifted it off in several ways, and DFT relaxed only the highest point of the lowest one or two, with the height of its centre held and springs that keep its bonds from stretching far, which can raise it. A point whose layer then moved by over 0.8 Å is passed over, so the easiest way in may be lower. It lay 4.1 Å from the slab, and at -0.16 eV against the free molecule in rev-vdW-DF2. So no clear barrier over the gas was seen, but the potential may hide one further in.", "in_rev-vdW-DF2": {"bonded": "Si to 2 Mo and 2 Si; H to 1 Mo; Si to 1 Mo and 1 Si; H to 1 Si", "bonded_on_the_clean_face": "Si to 2 Mo and 2 Si; H to 1 Mo; Si to 1 Mo and 1 Si; H to 1 Si", "bonds_to_the_slab_Å": {"Si1–Mo(s)": [2.58, 2.69], "Si1–Si(s)": [2.71, 2.82], "H4–Mo(s)": [1.84], "Si5–Si(s)": [2.46], "Si5–Mo(s)": [2.56], "H8–Si(s)": [1.75]}, "own_bonds_Å": {"Si1–H2": 1.5, "Si1–H3": 1.51, "Si1–H4": 1.67, "Si1–Si5": 2.79, "Si5–H6": 1.5, "Si5–H7": 1.5, "Si5–H8": 1.65}, "bader_charge_e": -0.49, "bader_charges_e": {"Si1": 1.6, "H2": -0.64, "H3": -0.62, "H4": -0.55, "Si5": 1.65, "H6": -0.62, "H7": -0.62, "H8": -0.7}, "work_function_eV": {"the_layer_alone": 5.27, "with_it": 5.17}, "wavenumbers_cm-1": "81 145 186 244 256 282 384 472 490 506 542 660 713 767 877 933 1121 1263 1446 1479 2049 2064 2098 2118", "to_the_nearest_spectators_Å": ["Si1–C(l) 3.81", "H7–C(l) 4.06", "Si5–C(l) 4.36"]}, "run_times": ["a search for a fragment's layers with the learned potential PET-MAD (112 atoms): 2,717 s on 16 vCPUs (AMD EPYC).", "anneals by molecular dynamics, and relaxations with a learned potential, and not DFT (80 atoms): 145 s on one shared H100.", "relaxations with a learned potential, and not DFT, 2 runs (80 to 88 atoms): 1 to 2 s each on one shared H100.", "rev-vdW-DF2 relaxation of a slab in our DFT code, 11 runs (80 to 88 atoms): 59 to 268 s each on 16 vCPUs (AMD EPYC, Intel Xeon).", "rev-vdW-DF2 single point on a slab in our DFT code, with a search for lower electronic states, 7 runs (80 to 88 atoms): 67 to 487 s each on 16 vCPUs (AMD EPYC, Intel Xeon).", "a search for a fragment's poses with the learned potential PET-MAD (80 atoms): 496 s on 16 vCPUs (AMD EPYC).", "a search for a fragment's poses among spectators with the learned potential PET-MAD (88 atoms): 583 s on 16 vCPUs (AMD EPYC).", "r²SCAN+rVV10 single point on a slab in our DFT code, with a search for lower electronic states, 4 runs (80 to 88 atoms): 135 to 239 s each on 16 vCPUs (AMD EPYC, Intel Xeon).", "optB88-vdW single point on a slab in our DFT code, with a search for lower electronic states, 4 runs (80 to 88 atoms): 53 to 81 s each on 16 vCPUs (AMD EPYC, Intel Xeon).", "RPBE single point on a slab in our DFT code, with a search for lower electronic states, 4 runs (80 to 88 atoms): 34 to 95 s each on 16 vCPUs (AMD EPYC, Intel Xeon).", "rev-vdW-DF2 force constants of an adsorbate by finite differences in our DFT code, 2 runs (88 atoms): 608 to 903 s each on 16 vCPUs (Intel Xeon).", "rev-vdW-DF2 relaxation with a molecule's height held in our DFT code, with the learned potential PET-MAD choosing the steps, 2 runs (88 atoms): 89 to 213 s each on 16 vCPUs (Intel Xeon)."]}